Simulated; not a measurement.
{"formula": "NaW2O5(AsO4)", "space_group": "P2_12_12_1", "property": "point defect", "of": {"defect": "Mo on As's site"}, "method": {"name": "HSE06 supercell at one k-point, with the atoms held where r²SCAN left them after a search in PBEsol, and corrected for its size", "program": "VASP 6.6.1, with our DFT code for the band gap and the permittivities, and pydefect 0.10.1 for the correction"}, "notes": ["Charges from +1 to −1 were calculated, in a supercell of 104 atoms whose images lie 9.8 Å apart. There, at one mean-value k-point, away from Γ, VASP relaxed ten defect structures with PBEsol, and then, with r²SCAN, the best at each charge that the defect held. A relaxation stops, often at its first step in the second functional, once it is predicted to gain under 4 meV more in the first or 8 meV in the second, and that gain is counted. One that runs out of steps may have up to 50 meV left. The size correction (after Kumagai and Oba) uses a static permittivity of 14 to 114 by axis.", "Only the nearest neighbours are listed, so longer bonds may be left out.", "The remaining notes are on the crystal's structure and ground state.", "The gap in r²SCAN is typically 20 to 30% too narrow, by our tests."], "caution": "Some of these results are doubtful; see the notes after them.", "structure": {"cell": {"a": 4.91, "b": 8.693, "c": 16.613}, "sites": [["Na", "4a", 0.18, 0.0179, 0.3908], ["W", "4a", 0.1116, 0.1091, 0.6547], ["W", "4a", 0.1389, 0.6178, 0.4567], ["As", "4a", 0.1308, 0.2292, 0.2293], ["O", "4a", 0.0131, 0.2709, 0.1381], ["O", "4a", 0.048, 0.7514, 0.8991], ["O", "4a", 0.1048, 0.649, 0.7457], ["O", "4a", 0.1048, 0.7521, 0.1965], ["O", "4a", 0.1295, 0.4466, 0.8708], ["O", "4a", 0.1356, 0.9726, 0.0822], ["O", "4a", 0.1542, 0.2028, 0.9781], ["O", "4a", 0.2195, 0.4987, 0.0285], ["O", "4a", 0.2206, 0.0453, 0.2437]], "relaxed_in": "r²SCAN", "starting_structure": "a calculated one from the Materials Project"}, "values": {"host_band_gap_eV": 3.22, "stable_charges": [1, 0], "further_charges_may_be_stable": true, "transition_levels": [{"charges": "+1/0", "above_valence_band_eV": 3.2, "below_conduction_band_eV": 0.02, "kind": "shallow donor"}]}, "ground_state": {"method": "r²SCAN", "program": "our DFT code", "energy_above_hull_meV_per_atom": 0, "magnetic_order": "none"}, "notes_on_the_results": {"notes": ["VASP then ran HSE06 on two of the defect's structures and on the perfect cell, with the atoms held. Those are the states that were stable in r²SCAN or might become so, with any other spin that lay lowest in PBEsol but that neither of the two could hold, and the hybrid hasn't tested any other charge. The valence-band top is the perfect cell's highest level, moved by r²SCAN's step from its k-point to the true top, and the gap of 3.2 eV is HSE06's by our DFT code. These values leave out spin–orbit coupling, which narrows the ground state's gap by 0.02 eV.", "As the Fermi level rises through the gap, the defect's charge goes from +1 to 0. (+1/0) is shallow: no deeper state of its electron was found, and a hydrogen-like model with a calculated band mass of 1.5 free-electron masses binds it by roughly 0.022 eV. No negative state was found to be stable in the gap.", "Counting from the valence-band top, the study from r²SCAN's energies, in the same gap, has (+1/0) shallow, about 0.022 eV from the conduction-band bottom by a hydrogen-like model.", "At a charge of +1, it has 4 O at 1.74 to 1.78 Å, where As had 4 O at 1.66 to 1.70 Å.", "In HSE06 some of the charge is in a band at a charge of 0, so that state is left out.", "At a charge of +1, HSE06 leaves a force of 0.9 eV/Å, net of any in the perfect cell, on an atom, so that state might gain up to some tenths of an eV by relaxing.", "Where Mo has a partly filled d or f shell, its levels are less sure, since its structures and spins come from semilocal functionals, and a hybrid too can misplace such a shell. At a charge of −1 the extra electrons spread widely from each of the search's usual starting structures that settled in PBEsol, whose conduction band lies too low. So four distorted starting structures were relaxed again at a k-point where that band lies 0.38 eV higher. None gave a settled structure with those electrons localised in the gap. A DX centre isn't ruled out.", "These further numbers aren't settled. A state at a charge of 0 isn't counted, since some of the charge is in a band. If it is counted, then by HSE06's own states, at +1 and 0, (+1/0) lies 0.19 eV below the conduction-band bottom. The energy of so spread an electron depends on the cell. At its one k-point, the perfect crystal's lowest empty level lies 0.00 eV above the conduction-band bottom, and the electron gains up to 0.09 eV by exchange with itself.", "A shallow level's depth isn't the hybrid's own, since the model takes its mass and permittivity from the study in r²SCAN. In the study in r²SCAN, one electron traps itself in the perfect crystal by 0.31 eV, which is more than a shallow level here binds it. So it may trap itself beside the defect too, and that level be deeper. In such a compound of W, HSE06's gap may be too wide as well as too narrow, and the levels' depths err with it."], "on_the_method": {"known_error": "Twenty donors' levels were 0.13 eV from measured ones on average, but the eight deeper than 0.1 eV were 0.3 off and the worst 1.2."}}, "run_times": {"this_property": ["Our DFT code, r²SCAN single point (52 atoms, 12 k-points): 44 s on 4 vCPUs (AMD EPYC).", "Our DFT code, HSE06 single point (52 atoms, 18 k-points): 5.4 min on 32 vCPUs (AMD EPYC).", "Our DFT code, r²SCAN single point with band energies (52 atoms, 30 k-points, bands at 4 k-points): 25 s on 16 vCPUs (AMD EPYC).", "Our DFT code, r²SCAN DFPT Γ-point phonons, permittivity and Born charges with their ground state (52 atoms, 30 k-points, further k-points of its own for the field's response): 9.4 min on 16 vCPUs (AMD EPYC).", "pydefect, finite-size charge corrections, 14 runs: 2 to 4 s each on 4 vCPUs, summing to 36 s.", "Its runs, timed or not, include those on the perfect crystal, and the semilocal search for the defect's structures."]}}